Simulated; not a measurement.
{"formula": "In1.5Rh0.5O3", "space_group": "R-3c", "property": "random alloy", "of": {"alloy": "(In1-xRhx)2O3", "x": 0.25}, "method": {"name": "r²SCAN on a special quasirandom cell of 120 atoms, at 0 K and without the entropy of mixing; the gap is HSE06's without spin–orbit coupling, self-consistent on one k-point, plus what a dense mesh adds in the end members, and with degenerate band edges averaged", "program": "The DFT code, and icet 4.0 for the arrangement", "known_error": "In our tests on 13 compounds of Ru, Rh or Os without moments, to which it gave under 2.3 eV, HSE06's gap was always wider than the measured one, by 0.35 eV on average."}, "notes": ["The distances are means over each shared site's 6 nearest atoms.", "The formation energy is relative to fcc Rh, tetragonal In and O₂ molecules."], "caution": "Some of these results are doubtful; see the notes after them.", "structure": {"cell": {"a": 5.432, "c": 14.308}, "sites": [[{"In": 0.75, "Rh": 0.25}, "12c", 0, 0, 0.1448], ["O", "18e", 0.2969, 0, 0.25]], "relaxed_in": "r²SCAN", "starting_structure": "one between the relaxed In2O3 and Rh2O3, both begun in the structure of In2O3, which is a measured one from the Crystallography Open Database"}, "values": {"band_gap_eV": 2.09, "band_gap_with_spin_orbit_eV": 2.08, "gap_type": null, "bowing_at_this_x_eV": null, "end_members_gaps_in_this_structure_eV": {"In2O3": 2.74, "Rh2O3": 2.53}, "mixing_energy_meV_per_atom": 35.2, "interaction_parameter_eV_per_shared_site": 0.47, "formation_energy_eV_per_atom": -1.559, "density_g_per_cm3": 7.4, "volume_Å3_per_atom": 12.19, "volume_above_vegards_law_percent": 0.0, "mean_nearest_neighbour_distances_Å": {"In–O": 2.19, "Rh–O": 2.08}}, "ground_state": {"method": "r²SCAN", "program": "dft", "energy_above_hull_meV_per_atom": 53}, "notes_on_the_results": {"notes": ["The valence top has only 15% of its weight at Γ, unlike an end member's, so the gap counts as neither direct nor indirect. It may be narrower in a larger cell.", "The bowing has no value, since a band edge is unlike the end members'. Taken as they stand, the gaps would give 3.57 eV.", "That figure is of the gap at Γ, which is 2.74 eV in In2O3 and 2.80 in Rh2O3.", "Among measured and predicted phases the hull is of In2O3 (Ia-3) and Rh2O3 (Pbcn), and lies 18 meV per atom below the end members in this structure, from which the mixing energy is taken.", "The structure is the supercell's average, in In2O3's symmetry, and the atoms lie up to 0.18 Å from its sites. A learned potential took the relaxation's first steps, and DFT finished it."]}, "run_times": {"this_property": ["r²SCAN single point, 2 runs (10 atoms): 4 s (7×7×7 k-mesh) and 5 s (4×4×4 k-mesh, spin-polarised) on 4 vCPUs (AMD EPYC).", "r²SCAN relaxation (10 atoms, 4×4×4 k-mesh, 4 steps): 4 s on 4 vCPUs (AMD EPYC).", "r²SCAN single point with band energies, 3 runs (10 atoms, 4×4×4 k-mesh): from 4 s (bands at 21 k-points) to 7 s (bands at 19 k-points) on 4 vCPUs (AMD EPYC), summing to 16 s.", "The learned potential PET-MAD, first guess at the structure, which DFT may not use (10 atoms): 15 s on 4 vCPUs (Intel Xeon).", "r²SCAN single point, 7 runs (10 atoms): from 8 s (4×4×4 k-mesh, spin-polarised) to 12 s (8×8×8 k-mesh) on 4 vCPUs (Intel Xeon), summing to 71 s.", "r²SCAN relaxation, 3 runs (10 atoms): from 7 s (108 k-points, 2 steps) to 13 s (6×6×6 k-mesh, 6 steps) on 4 vCPUs (Intel Xeon), summing to 31 s.", "r²SCAN relaxation (120 atoms, 2×2×2 k-mesh, 4 steps): 2.3 min on 16 vCPUs (Intel Xeon).", "r²SCAN single point with band energies, 5 runs (10 atoms): from 6 s (12 k-points, bands at 4 k-points) to 16 s (6×6×6 k-mesh, bands at 162 k-points) on 4 vCPUs (Intel Xeon), summing to 44 s.", "r²SCAN single point with band energies (120 atoms, 1 k-point, bands at 13 k-points): 75 s on 16 vCPUs (Intel Xeon).", "The learned potential PET-MAD, relaxations of the shaken end members, with the choice of their supercell (120 atoms): 49 s on 4 vCPUs (AMD EPYC).", "HSE06 single point with band energies, 4 runs (10 atoms, bands at 4 k-points): from 19 s (4×4×4 k-mesh) to 28 s (12 k-points) on 16 vCPUs (Intel Xeon), summing to 95 s.", "icet and the learned potential PET-MAD, search for a special quasirandom structure, and its relaxation to start DFT from (120 atoms): 57 s on 4 vCPUs (Intel Xeon).", "r²SCAN+SOC single point with band energies, 2 runs (10 atoms, 12 k-points, bands at 4 k-points): 11 to 12 s each on 4 vCPUs (Intel Xeon).", "HSE06 single point with unfolded bands (120 atoms, 1 k-point, bands at 4 k-points): 61 min on 16 vCPUs (Intel Xeon).", "Together these used 18 vCPU-hours.", "Its runs, timed or not, include those on its pure end members."]}}